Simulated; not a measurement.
{"material": "amorphous Ta₅₅Al₁₈Nb₁₆Hf₁₁ oxide", "nominal_atomic_percent": {"Al": 5.51, "Hf": 3.37, "Nb": 4.9, "O": 69.37, "Ta": 16.85}, "how_its_cells_were_made": "The learned potential PET-MAD-S 1.6 cooled 6 melts of about 101 atoms (starting temperature 3800 to 4200 K) at 83 to 93 K/ps, with its pressure corrected to DFT's, to 45% of their starting temperature, and then to 300 K in a few ps. VASP, in r²SCAN+rVV10 without spin, then relaxed each glass's atoms and volume at 0 K. Springs kept the hot anions from pairing. So fast a quench leaves more disorder than a real glass has, and the composition may really crystallise or unmix.", "cell": "Number 4 of 6. One cell's values scatter about the glass's.", "atoms_in_the_cell": {"Al": 5, "Hf": 3, "Nb": 5, "O": 71, "Ta": 18}, "structure": {"method": "A learned potential's quench, last relaxed in r²SCAN+rVV10 by our DFT code.", "cubic_cell_side_angstrom": 11.186, "positions_angstrom": {"Al": [[5.69, 5.89, 8.85], [1.0, 6.81, 5.86], [6.82, 11.01, 8.4], [4.87, 4.93, 3.1], [0.25, 0.12, 10.49]], "Hf": [[2.24, 0.33, 7.81], [6.63, 7.65, 0.04], [4.18, 5.36, 6.32]], "Nb": [[7.64, 3.11, 8.18], [7.38, 4.34, 5.49], [6.72, 4.17, 11.18], [1.27, 3.46, 5.99], [5.62, 1.12, 11.1]], "O": [[1.05, 1.33, 9.31], [4.9, 7.74, 0.98], [1.3, 1.8, 6.74], [2.4, 7.22, 1.8], [4.17, 6.47, 3.8], [3.53, 3.34, 6.27], [1.06, 7.51, 7.49], [4.05, 3.41, 3.37], [8.21, 0.97, 3.63], [5.38, 5.72, 10.71], [0.9, 3.9, 1.09], [4.05, 9.2, 4.79], [3.74, 7.39, 6.75], [10.3, 2.42, 2.7], [8.33, 3.67, 1.06], [7.75, 6.11, 0.63], [0.12, 10.16, 8.97], [10.42, 0.74, 5.13], [2.05, 5.36, 5.9], [5.28, 3.04, 0.28], [8.08, 2.56, 5.83], [3.96, 0.58, 3.26], [1.49, 10.69, 0.35], [6.85, 0.74, 1.27], [6.18, 6.37, 7.01], [8.9, 7.36, 2.7], [10.08, 10.17, 11.09], [7.95, 5.94, 4.37], [8.88, 8.15, 7.91], [10.2, 9.1, 4.77], [7.45, 9.12, 1.27], [1.65, 2.83, 4.23], [9.43, 2.39, 8.23], [6.34, 10.17, 3.79], [10.1, 5.17, 1.86], [10.65, 3.48, 5.4], [10.55, 1.63, 11.08], [6.36, 4.87, 2.14], [5.77, 1.27, 5.36], [1.56, 7.94, 4.56], [6.06, 3.62, 6.99], [8.3, 3.77, 3.72], [3.9, 1.44, 8.44], [11.0, 7.68, 1.27], [8.31, 4.69, 7.09], [3.0, 9.77, 8.43], [7.04, 4.74, 9.27], [6.58, 1.45, 7.85], [9.41, 10.1, 2.49], [1.45, 5.24, 3.08], [4.12, 0.39, 0.56], [1.72, 5.91, 11.05], [3.3, 9.44, 2.28], [8.51, 10.74, 8.76], [8.79, 8.18, 10.55], [1.3, 10.33, 6.33], [10.34, 4.09, 10.31], [7.71, 8.21, 5.53], [3.43, 7.3, 9.77], [6.04, 10.94, 9.93], [3.69, 4.94, 1.53], [3.62, 0.45, 6.19], [7.27, 2.53, 10.08], [5.62, 4.75, 4.83], [2.18, 1.83, 1.74], [0.67, 4.03, 7.92], [6.27, 9.72, 7.34], [1.27, 10.83, 3.28], [10.5, 6.49, 5.4], [4.24, 5.17, 8.23], [6.39, 7.58, 9.2]], "Ta": [[9.62, 9.38, 9.21], [11.03, 2.89, 9.07], [3.16, 8.04, 3.57], [2.37, 3.48, 2.64], [0.8, 5.98, 1.48], [10.31, 3.18, 0.96], [0.33, 10.46, 4.82], [3.58, 6.46, 0.37], [2.74, 7.97, 8.16], [9.2, 7.52, 4.62], [9.49, 8.78, 1.12], [7.07, 8.04, 7.31], [8.25, 5.36, 2.44], [7.59, 10.79, 2.59], [4.74, 11.0, 4.65], [9.46, 2.26, 4.45], [2.57, 11.13, 1.78], [4.77, 2.0, 6.85]]}}, "density": {"method": "The volume that VASP's r²SCAN+rVV10 gave after the learned potential's quench.", "known_error": "It was 4% from the measured density (root mean square) in 45 oxide glasses and dense films.", "g_per_cm3": 6.56}, "thermal_conductivity": {"method": "Calculated by the harmonic theory of Allen and Feldman, in r²SCAN+rVV10 without spin, by our plane-wave PAW DFT code. That relaxed the cell's atoms again at its volume, to 0.003 eV/Å, and found its force constants by perturbation theory, at 500 eV and Γ. They were interpolated to 4×4×4 wavevectors, with the long-ranged forces of the Born charges. A mode's diffusivity sums its couplings to the others by the heat flux, and we gave that sum's delta function a Gaussian's standard deviation of 1.1 meV, which is four spacings of the lower half of the modes. The modes have Bose–Einstein statistics, and the structure is frozen at every temperature. Anharmonicity, the long free paths of sound waves, any electrons' heat and a film's interfaces are left out.", "known_error": "It usually reads low, and it failed its check on films. For about 55 bulk oxide glasses at room temperature, it gave a median 0.8 of the measured value, and 0.65 to 1.1 for eight in ten. About a quarter of those were measured as diffusivities, which we multiplied by our own heat capacities. For 19 oxide and nitride films the median was 0.8 too, but that range was 0.5 to 1.6, and it predicted the changes between one laboratory's films no better than assuming none. In–Zn and In–Ga–Zn oxides read 0.45 to 0.75, and no oxide of Hf or Zr could be checked. Other temperatures are nearly unchecked, and the cold values can be much lower still, as Si₃N₄'s was at 100 K.", "cautions": ["Some of these results are doubtful; see the notes after them."], "at_300_k_w_per_m_k": 0.666, "along_x_y_and_z_at_300_k_w_per_m_k": [0.694, 0.657, 0.647], "by_temperature_w_per_m_k": {"100 K": 0.344, "150 K": 0.463, "200 K": 0.551, "250 K": 0.616, "300 K": 0.666, "400 K": 0.731, "500 K": 0.77, "600 K": 0.794}, "notes_on_the_results": {"cautions": ["In this cell, some interpolated modes away from Γ are imaginary, and are left out."]}}, "dielectric_response": {"method": "Perturbation theory in r²SCAN+rVV10 by our DFT code, on a shifted 2×2×2 mesh, with the ions' part from the harmonic modes at Γ. One soft mode can dominate that part in a cell.", "known_error": "These weren't themselves checked against measurements. In 356 oxide cells both constants were a median 2% above those of a method in VASP, whose static constant erred by about 25% against measured oxides. That one was 1.6 to 1.8 times too high for five of nine films with much La or Zr, and only 0.4 to 0.6 of the four highest measured constants, those of Nb₂O₅, SrTa₂O₆, LaLuO₃ and a bismuth borate.", "electronic_dielectric_constant": 4.03, "static_dielectric_constant": 16.1, "mean_born_charges_e": {"Al": 3.25, "Hf": 5.32, "Nb": 5.77, "O": -2.32, "Ta": 5.74}}, "run_times": ["r²SCAN+rVV10 relaxation, perturbation theory with a field and Allen–Feldman sums in our DFT code (102 atoms): 594 s on 16 vCPUs (AMD EPYC)."]}